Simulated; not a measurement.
{"material": "amorphous SiO₂/largely crystalline HfO₂ with an oxide layer of 75% Lu and 25% V", "family": "dipole layers between amorphous silica and largely crystalline hafnia", "design": {"dopant": "Lu", "codopant": "V", "share": 25}, "added_cations_1e14_per_cm2": {"Lu": 5.44, "V": 1.81}, "method": "Learned potentials made this structure. NEP89 quenched the two films, and PET-MAD relaxed them, and then, with every mass set to 25 u, melted the middle of the stack at 5000 K, held it at 3200 K for 4.5 ps, cooled it to 1400 K in 9 ps and then to 100 K, and relaxed it. r²SCAN at 500 eV (PAW, Γ point, dipole correction) then relaxed it for up to 12 steps, towards 0.12 eV/Å. Atoms tagged 0 stayed where the potentials put them, and those tagged 2 moved as one body. The undoped stacks' and crystalline oxides' values were calculated beforehand in the DFT code, with the same PAW files. A threshold shift is the vacuum step of a blank, which is the same stack with a layer of HfO₂, less this stack's.", "check_against_measurements": "This method missed its check: for six elements, differences between mean shifts were 0.32 V off, where 0.25 was allowed and predicting no change gives 0.44. That supports a large change's direction, and not its size. The other quantities are unchecked. No measured shift was compared for Lu. No measured shift was compared for V.", "limits": "There is no silicon channel, gate metal or fixed charge, and the layer was put at the interface by hand. The potentials have no explicit long-range electrostatics. PET-MAD's energies favour large dipoles more than r²SCAN's do, so it probably exaggerates differences between layers. The slab's free faces can set its gap. The melt's height is fixed by an assumed volume for each oxide, which the added thickness mostly repeats.", "note": "This is one small glass. Its step scatters from glass to glass by 0.6 to 1.2 V, depending on the layer, so only the mean of many is a prediction. A state's shares are as the DFT code divides it among the atoms, and another division would give other shares.", "zero_of_the_shifts": "The blank only adds HfO₂ to HfO₂, which should shift nothing, yet its vacuum step lies 0.26 ± 0.05 V from that of the stack with no layer, for an unknown cause. So the zero of these shifts is unsure by about that much, and those from the blank were mostly more negative than the measured ones. This layer's mean shift is negative from the blank and positive from the stack with no layer, so the calculation doesn't show which way it moves a threshold.", "threshold_shift_of_all_cells_V": {"mean": -0.107, "standard_error": 0.081, "cells": 127, "mean_from_the_stack_with_no_layer": 0.166}, "r2SCAN": {"vacuum_step_hafnia_less_silica_eV": -0.579, "slab_gap_eV": 2.229, "highest_filled_state_shares": {"O": 0.95, "Si": 0.0, "Hf": 0.05, "Lu": 0.0, "V": 0.0}, "lowest_empty_state_shares": {"O": 0.27, "Si": 0.0, "Hf": 0.01, "Lu": 0.01, "V": 0.7}, "threshold_shift_V": -0.839, "largest_force_left_eV_per_angstrom": 0.066, "dopants": {"Lu": {"effective_coordination_number": 5.26, "oxygen_bond_angstrom": 2.201, "share_of_its_oxygens_on_Si": 0.52, "share_of_its_oxygens_on_Hf": 0.59}, "V": {"effective_coordination_number": 3.58, "oxygen_bond_angstrom": 1.713, "share_of_its_oxygens_on_Si": 0.44, "share_of_its_oxygens_on_Hf": 0.44}}, "Si_O_Si_bridges": 39, "oxygens_on_one_Si": 19, "O_O_bonds": 0}, "structure_from_the_learned_potentials": {"cell_angstrom": [10.5, 10.5, 29.0], "elements": "O O O O O O Si O O O O O Si Si O O Si O O Si O O Si Si O O O Si O Si Si O O O O O Si O O O Si O O Si Si Si O Si Si Si Si Si O O Si Si O O O O O Si O O Si O O O O O O O Hf O Hf Hf O Hf Hf Hf O Hf O O O O O O O Hf Hf O Hf Hf O O O O Hf O O O Hf O O O O Hf O O O O O Hf O O O Hf Hf Hf O Hf O O O Hf Hf O O O O O O O O O O Hf Hf O O O Hf O Lu O O O O O Lu Lu O O O O O Lu O O O O V Lu V Lu", "tags": "1101110100001111010000111111010101100110101000101111100111111001100000012111212122221221212121112122112121121112211121111222212211221222212111221111111111111111111111", "positions_angstrom": [[8.68, 4.763, 10.424], [2.67, 10.025, 13.026], [5.738, 10.232, 6.129], [4.293, 5.382, 13.4], [1.897, 4.864, 13.654], [6.564, 3.436, 11.191], [6.43, 6.566, 7.357], [2.491, 6.668, 11.56], [1.25, 0.537, 7.242], [0.655, 1.933, 5.121], [3.642, 8.702, 6.567], [6.142, 5.999, 8.879], [4.95, 3.421, 10.956], [4.919, 6.417, 9.876], [10.068, 1.291, 8.919], [2.37, 2.901, 16.08], [0.728, 7.141, 7.758], [2.242, 2.021, 9.218], [9.621, 7.134, 5.211], [8.644, 1.46, 8.096], [10.139, 5.967, 7.515], [3.02, 0.403, 5.449], [2.89, 6.061, 13.028], [9.981, 1.587, 12.544], [7.907, 7.238, 11.386], [8.975, 2.31, 11.483], [10.41, 6.639, 11.422], [4.936, 8.489, 16.285], [0.461, 9.756, 5.016], [6.545, 7.765, 12.196], [0.999, 1.764, 8.278], [4.448, 4.914, 10.441], [2.16, 6.698, 7.106], [1.111, 7.334, 9.297], [6.461, 1.14, 14.519], [4.944, 6.432, 6.643], [1.363, 0.512, 5.625], [7.865, 2.527, 9.073], [9.496, 0.287, 13.321], [7.773, 0.113, 7.87], [3.612, 1.16, 9.373], [8.379, 9.39, 5.7], [7.706, 3.81, 14.587], [7.14, 9.61, 6.757], [4.124, 10.233, 6.506], [3.674, 7.267, 7.278], [4.714, 2.247, 9.823], [10.28, 2.947, 6.106], [1.188, 7.435, 10.883], [8.933, 5.995, 11.476], [1.936, 10.381, 11.637], [8.035, 3.251, 10.523], [10.2, 4.833, 15.18], [0.056, 8.493, 7.162], [9.87, 8.713, 5.71], [3.228, 1.482, 16.357], [0.922, 1.168, 11.835], [1.139, 9.019, 11.234], [4.212, 2.853, 12.312], [8.964, 5.257, 12.912], [10.098, 2.803, 13.736], [9.252, 5.818, 6.159], [8.962, 2.128, 6.644], [5.345, 7.357, 11.126], [9.174, 4.17, 14.045], [9.746, 4.379, 5.515], [3.961, 7.389, 8.873], [6.796, 8.162, 7.42], [7.65, 5.815, 6.564], [4.055, 0.388, 8.0], [0.745, 3.134, 7.422], [3.188, 0.153, 10.599], [5.154, 6.665, 22.454], [4.858, 1.294, 16.711], [5.332, 0.508, 18.628], [8.716, 5.094, 17.827], [5.154, 2.781, 23.927], [6.808, 8.241, 19.935], [3.404, 4.077, 23.557], [1.391, 0.338, 18.591], [1.654, 2.782, 23.929], [6.905, 9.328, 23.555], [10.404, 0.298, 22.169], [6.904, 2.827, 21.972], [7.187, 9.804, 18.695], [5.157, 8.033, 23.925], [5.154, 10.474, 23.979], [8.12, 6.49, 15.912], [3.402, 2.826, 21.972], [1.73, 5.534, 18.658], [3.404, 9.328, 23.555], [10.394, 6.665, 18.372], [6.902, 4.077, 23.557], [10.23, 3.107, 19.85], [4.528, 9.144, 17.713], [3.635, 4.326, 18.668], [3.404, 0.299, 22.165], [8.767, 4.434, 19.643], [8.652, 6.664, 22.455], [10.408, 8.078, 21.968], [3.49, 1.407, 14.636], [8.897, 1.556, 20.187], [10.404, 9.325, 23.556], [10.066, 9.753, 18.784], [3.405, 5.55, 22.168], [0.261, 4.228, 17.914], [5.089, 9.465, 20.131], [1.654, 6.663, 22.453], [3.111, 1.464, 18.252], [1.541, 4.106, 20.123], [6.566, 6.955, 13.554], [8.655, 8.032, 23.926], [8.654, 10.474, 23.984], [8.598, 0.744, 18.315], [8.674, 3.343, 16.928], [4.119, 9.161, 15.064], [10.405, 2.825, 21.975], [3.529, 3.424, 14.16], [10.486, 8.042, 19.8], [3.214, 2.814, 19.873], [1.903, 9.264, 19.643], [5.155, 1.414, 22.454], [3.405, 8.077, 21.97], [1.654, 5.223, 23.98], [5.154, 5.223, 23.981], [6.808, 2.543, 16.161], [1.654, 1.414, 22.456], [8.656, 2.783, 23.93], [5.058, 6.87, 16.299], [4.89, 1.679, 20.217], [8.65, 5.223, 23.983], [6.903, 5.55, 22.167], [1.668, 6.84, 20.337], [6.908, 8.078, 21.969], [1.654, 8.032, 23.924], [6.907, 0.302, 22.167], [1.655, 10.473, 23.982], [3.548, 8.16, 19.831], [10.403, 4.077, 23.559], [1.566, 1.527, 20.281], [5.273, 6.835, 20.179], [7.246, 7.065, 18.25], [8.656, 1.415, 22.458], [10.402, 5.55, 22.169], [5.141, 5.727, 18.195], [6.42, 9.34, 12.653], [8.524, 1.031, 16.232], [6.834, 1.773, 18.129], [1.937, 5.68, 16.427], [2.401, 7.189, 14.099], [7.981, 10.234, 14.629], [6.164, 5.495, 14.902], [5.118, 3.612, 15.235], [6.511, 8.928, 15.907], [10.498, 1.734, 18.145], [8.99, 8.921, 16.449], [8.648, 7.468, 20.376], [0.143, 2.822, 16.293], [0.46, 7.614, 15.399], [2.001, 0.229, 16.483], [6.62, 4.594, 17.168], [3.255, 6.891, 18.345], [1.1, 6.105, 15.103], [2.005, 9.203, 14.838], [7.748, 7.901, 16.715], [4.868, 0.135, 13.528]]}, "structure_after_r2SCAN": {"cell_angstrom": [10.5, 10.5, 29.0], "elements": "O O O O O O Si O O O O O Si Si O O Si O O Si O O Si Si O O O Si O Si Si O O O O O Si O O O Si O O Si Si Si O Si Si Si Si Si O O Si Si O O O O O Si O O Si O O O O O O O Hf O Hf Hf O Hf Hf Hf O Hf O O O O O O O Hf Hf O Hf Hf O O O O Hf O O O Hf O O O O Hf O O O O O Hf O O O Hf Hf Hf O Hf O O O Hf Hf O O O O O O O O O O Hf Hf O O O Hf O Lu O O O O O Lu Lu O O O O O Lu O O O O V Lu V Lu", "tags": "1101110100001111010000111111010101100110101000101111100111111001100000012111212122221221212121112122112121121112211121111222212211221222212111221111111111111111111111", "positions_angstrom": [[8.674, 4.817, 10.268], [2.54, 10.036, 12.946], [5.738, 10.232, 6.129], [4.239, 5.364, 13.29], [1.812, 4.876, 13.503], [6.546, 3.522, 11.107], [6.43, 6.566, 7.357], [2.456, 6.734, 11.504], [1.25, 0.537, 7.242], [0.655, 1.933, 5.121], [3.642, 8.702, 6.567], [6.142, 5.999, 8.879], [4.933, 3.429, 10.896], [4.898, 6.404, 9.854], [10.064, 1.294, 8.916], [2.245, 2.89, 15.902], [0.728, 7.141, 7.758], [2.247, 2.04, 9.2], [9.621, 7.134, 5.211], [8.644, 1.46, 8.096], [10.139, 5.967, 7.515], [3.02, 0.403, 5.449], [2.845, 6.071, 12.945], [9.907, 1.6, 12.409], [7.87, 7.267, 11.272], [8.928, 2.362, 11.361], [10.368, 6.673, 11.404], [4.859, 8.493, 16.1], [0.461, 9.756, 5.016], [6.525, 7.783, 12.112], [0.999, 1.764, 8.278], [4.391, 4.907, 10.376], [2.16, 6.698, 7.106], [1.098, 7.329, 9.28], [6.36, 1.134, 14.375], [4.944, 6.432, 6.643], [1.363, 0.512, 5.625], [7.83, 2.554, 8.996], [9.402, 0.28, 13.133], [7.773, 0.113, 7.87], [3.61, 1.173, 9.354], [8.379, 9.39, 5.7], [7.61, 3.786, 14.438], [7.14, 9.61, 6.757], [4.124, 10.233, 6.506], [3.674, 7.267, 7.278], [4.734, 2.246, 9.768], [10.28, 2.947, 6.106], [1.138, 7.473, 10.855], [8.892, 6.022, 11.362], [1.854, 10.413, 11.552], [8.004, 3.321, 10.419], [10.096, 4.817, 15.029], [0.056, 8.493, 7.162], [9.87, 8.713, 5.71], [3.106, 1.471, 16.203], [0.864, 1.216, 11.715], [1.049, 9.07, 11.125], [4.193, 2.826, 12.227], [8.862, 5.215, 12.755], [10.01, 2.787, 13.614], [9.252, 5.818, 6.159], [8.962, 2.128, 6.644], [5.3, 7.357, 11.091], [9.075, 4.155, 13.906], [9.746, 4.379, 5.515], [3.961, 7.389, 8.873], [6.796, 8.162, 7.42], [7.65, 5.815, 6.564], [4.055, 0.388, 8.0], [0.745, 3.134, 7.422], [3.171, 0.174, 10.579], [5.014, 6.651, 22.263], [4.728, 1.265, 16.561], [5.222, 0.487, 18.456], [8.604, 5.091, 17.678], [5.013, 2.767, 23.737], [6.679, 8.22, 19.75], [3.263, 4.063, 23.367], [1.262, 0.319, 18.424], [1.514, 2.768, 23.739], [6.765, 9.314, 23.364], [10.264, 0.284, 21.978], [6.764, 2.814, 21.782], [7.076, 9.797, 18.548], [5.016, 8.02, 23.734], [5.013, 10.46, 23.789], [8.039, 6.455, 15.737], [3.262, 2.813, 21.782], [1.603, 5.505, 18.491], [3.264, 9.314, 23.364], [10.256, 6.658, 18.177], [6.761, 4.064, 23.367], [10.097, 3.098, 19.669], [4.424, 9.122, 17.532], [3.499, 4.308, 18.49], [3.264, 0.286, 21.975], [8.653, 4.444, 19.496], [8.512, 6.65, 22.265], [10.267, 8.064, 21.778], [3.401, 1.411, 14.487], [8.761, 1.55, 19.999], [10.264, 9.311, 23.366], [9.94, 9.743, 18.633], [3.265, 5.536, 21.978], [0.127, 4.208, 17.751], [4.951, 9.442, 19.952], [1.513, 6.65, 22.262], [2.958, 1.481, 18.061], [1.412, 4.083, 19.955], [6.551, 6.97, 13.462], [8.514, 8.019, 23.736], [8.513, 10.46, 23.794], [8.488, 0.725, 18.14], [8.546, 3.326, 16.8], [4.056, 9.176, 14.881], [10.265, 2.811, 21.785], [3.425, 3.42, 14.057], [10.35, 8.019, 19.614], [3.079, 2.792, 19.69], [1.776, 9.23, 19.435], [5.015, 1.4, 22.264], [3.265, 8.063, 21.78], [1.513, 5.209, 23.79], [5.013, 5.21, 23.791], [6.692, 2.538, 16.011], [1.514, 1.4, 22.266], [8.515, 2.769, 23.739], [4.959, 6.872, 16.116], [4.762, 1.669, 20.022], [8.51, 5.209, 23.793], [6.762, 5.536, 21.977], [1.527, 6.817, 20.145], [6.767, 8.064, 21.779], [1.513, 8.018, 23.733], [6.766, 0.288, 21.976], [1.515, 10.459, 23.792], [3.419, 8.144, 19.646], [10.263, 4.064, 23.368], [1.444, 1.497, 20.102], [5.142, 6.812, 19.983], [7.132, 7.056, 18.063], [8.516, 1.401, 22.268], [10.261, 5.536, 21.979], [5.002, 5.714, 18.013], [6.398, 9.361, 12.542], [8.482, 1.028, 16.045], [6.722, 1.737, 17.939], [1.782, 5.673, 16.282], [2.39, 7.169, 14.045], [7.884, 10.228, 14.461], [6.079, 5.478, 14.772], [5.007, 3.601, 15.122], [6.439, 8.929, 15.767], [10.377, 1.716, 17.981], [8.919, 8.901, 16.294], [8.515, 7.439, 20.189], [-0.01, 2.776, 16.12], [0.324, 7.604, 15.144], [1.887, 0.216, 16.318], [6.502, 4.596, 16.986], [3.124, 6.869, 18.156], [0.989, 6.086, 14.932], [1.914, 9.168, 14.732], [7.681, 7.871, 16.536], [4.771, 0.176, 13.344]]}, "run_times": ["melt and quench of 2 cells with the learned potential PET-MAD, 64 runs (166 atoms): 2,154 to 5,784 s each on 4 vCPUs (AMD EPYC, Intel Xeon).", "r²SCAN relaxation, 128 runs (166 atoms): 105 to 1,331 s each on 16 vCPUs (AMD EPYC, Intel Xeon).", "HSE06 single point, 4 runs (166 atoms): 448 to 877 s each on 16 vCPUs (AMD EPYC, Intel Xeon)."]}